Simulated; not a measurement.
{"formula": "In3GaO6", "space_group": "Ia-3", "property": "point defect", "of": {"defect": "In on Ga's site"}, "method": {"name": "r²SCAN supercell at one k-point, searched from several starting structures in PBEsol, corrected for its size, and set against HSE06's band edges", "program": "VASP 6.6.1, with our DFT code for the band edges and the permittivity, and pydefect 0.10.1 for the correction", "known_error": "This sort of defect wasn't checked systematically, but donors' levels deeper than 0.1 eV were 0.4 eV from measured ones on average, and anion vacancies' 0.6 eV; formation energies were 0.5 eV off for Schottky and Frenkel pairs, nearly all in halides, and a like calculation of neutral oxygen vacancies was 0.8 eV off."}, "notes": ["O₂ is taken as no richer than at 1000 K and 1 bar, and all else is at 0 K.", "An electron that might trap itself beside it wasn't sought. Only the nearest neighbours are listed, so longer bonds may be left out. HSE06 often makes so wide a gap too narrow, by a few tenths of an eV or, in the widest, by over 2 eV, so levels may lie further from one edge or both than is given, and one just inside the true gap may be missed. The edges' error also passes into the formation energies of charged states, and of those with a shallow or localised carrier.", "The remaining notes are on the crystal's structure and ground state.", "The gap of an oxide of Zn, Cd, In or tetravalent Sn in r²SCAN is often half the real one."], "caution": "Some of these results are doubtful; see the notes after them.", "values": {"host_band_gap_eV": 2.75, "stable_charges": [0], "transition_levels": [], "formation_energy_with_fermi_level_at_valence_band_top_eV": {"0": -0.27}, "formation_energy_with_fermi_level_in_mid_gap_eV": -0.27, "growth_for_these_energies": {"favours_the_defect": "most", "chemical_potentials_from_elements_at_0_K_eV": {"In": 0.0, "Ga": -0.6}, "in_equilibrium_with": ["the phases into which the crystal would decompose, in its place", "solid In₂O₃ from the Materials Project"]}}, "structure": {"cell": {"a": 9.935}, "sites": [["In", "24d", 0.2864, 0, 0.25], ["Ga", "8a", 0, 0, 0], ["O", "48e", 0.0868, 0.1331, 0.6291]], "relaxed_in": "r²SCAN", "starting_structure": "an ordered model of a disordered alloy, made by putting other elements into a structure from the Materials Project or the Crystallography Open Database and relaxing it with the learned potential PET-OMat"}, "ground_state": {"method": "r²SCAN", "program": "our DFT code", "energy_above_hull_meV_per_atom": 39, "magnetic_order": "none"}, "notes_on_the_results": {"notes": ["Its formation energy is below zero at every Fermi level, so either the crystal takes up this defect in bulk, or a competing phase that would limit it isn't listed.", "Charges from +2 to −2 were calculated, in a supercell of 80 atoms whose images lie 9.9 Å apart. There, at one mean-value k-point, away from Γ, VASP relaxed 13 defect structures with PBEsol, and then, with r²SCAN, the best at each charge that the defect held. A relaxation stops, often at its first step in the second functional, once it is predicted to gain under 4 meV more in the first or 8 meV in the second, and that gain is counted. One that runs out of steps may have up to 50 meV left. The size correction (after Kumagai and Oba) uses a static permittivity of 11.2.", "Aligned by the mean electrostatic potential, HSE06's valence-band top lies 0.74 eV below r²SCAN's, and its conduction-band bottom 0.23 eV above r²SCAN's, whose gap is 1.78 eV with the supercell's settings. Unless it is said below, a deep level stays put while those edges move, so its depth changes by that edge's shift.", "At a charge of 0, it has 6 O at 2.17 Å, where Ga had 6 O at 2.03 Å. At a charge of +1 the defect has the localised hole. 42% of its orbital is on one O, with 29% in all on two more O nearby. The first O's bond to Ga, of 2.05 Å, lengthens by 0.04 Å, and its 3 bonds to In, of 2.13 to 2.21 Å, lengthen by between 0.05 and 0.10 Å.", "These energies put the crystal 39 meV per atom above its competing phases of other formulas, so it is taken as level with them, which narrows the chemical potentials' range or fixes them.", "The following capture's numbers are only for information, and aren't settled, since the energy of one of its two charges isn't. At a charge of +1 the defect can capture an electron from the conduction-band bottom, which frees 2.35 eV. The atoms then move, by 1.9 amu^½ Å in mass-weighted distance, and give 0.68 eV to phonons, so the emission peaks at 1.67 eV. Of that relaxation, 0.25 eV is the correction for the cell's size, mostly for the ions' polarisation beyond it. The motion and its forces are only those within the cell. By the forces that set off that motion, the phonons' mean energy is 51 meV, and so the Huang–Rhys factor is 13. That makes the band 0.44 eV wide at half its height in the cold, and 0.50 eV at 300 K. The two states' parabolas cross 1.0 eV up, which is the classical barrier to capture without light. Any error in HSE06's gap passes into these energies.", "A hole traps itself beside it by 0.39 eV, and in the perfect crystal by 0.35 eV, so the defect hardly binds it, and the energy and levels at a charge of +1 aren't counted.", "These numbers aren't settled, and are only for information. With the Fermi level at the valence-band top, the formation energy came out at 0.70 eV at a charge of +2 and −0.66 eV at +1. A localised carrier's energy is from an orbital of the distorted cell without it, and moves with its band edge from r²SCAN to HSE06. Counted from the valence-band top, the runs put the level (+1/0) at 0.39 eV.", "The remaining notes are on the crystal's structure and ground state.", "Another structure of this formula, one from Alexandria in space group R-3, lies 19 meV per atom below the crystal."]}, "run_times": {"this_property": ["Our DFT code, r²SCAN single point (40 atoms, 3×3×3 k-mesh): 15 s on 4 vCPUs (Intel Xeon Platinum 8259CL).", "Our DFT code, HSE06 single point with band energies (40 atoms, 3×3×3 k-mesh, bands at 2 k-points): 2.5 min on 16 vCPUs (AMD EPYC).", "Our DFT code, r²SCAN single point with band energies (40 atoms, 32 k-points, bands at 4 k-points): 28 s on 4 vCPUs (AMD EPYC).", "Our DFT code, r²SCAN DFPT Γ-point phonons, permittivity and Born charges with their ground state (40 atoms, 32 k-points, 32-point k-mesh for the density and further k-points of its own for the field's response): 2.5 min on 16 vCPUs (AMD EPYC).", "pydefect, finite-size charge corrections, 16 runs: 2 to 4 s each on 4 vCPUs (AMD EPYC), summing to 47 s.", "Its runs, timed or not, include those on the perfect crystal, and any on an element, but not those behind its hull of competing phases."]}}